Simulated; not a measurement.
{"formula": "Y3Ir2Ge4", "space_group": "C2/m", "property": "orbital make-up of the electronic states", "method": {"name": "r²SCAN, with Löwdin's projections of the states", "program": "our DFT code", "known_error": "In our tests on 61 crystals, our DFT code and VASP agreed within 0.05 eV on a centre and 1 point on a share nine times in ten, but another choice of orbitals often changes a share by 10 to 60% of itself, and typically moves a centre by 0.1 eV, or by 0.3 for an early metal's d and 0.7 for a metal's p."}, "notes": ["Our DFT code projects the states on free atoms' orbitals, made orthogonal by Löwdin's method, and our own script averages over energy, so counts and shares are approximate.", "A shell's centre is the mean energy of the middle 80% of its filled states, over all its element's atoms, and its marks are the means around their 10% and 90% points. Its count includes its share of the bonds, so a formally empty shell has one too.", "Energies are from the Fermi level, and states are counted down to −12 eV, or −17 for Y 4d, Ge 4s and Ge 4p. A shell may have gaps between its marks, so its centre is a mean and needn't be a level. Weight in a distant band can pull a mark far out, and the centre too.", "Densities of states are of both spins, and are converged to about 5%, except beside narrow peaks and in dips. Those at the Fermi level are averaged over about 0.1 eV, so beside a steep edge they take in its tail.", "The rest of the states lies in shells that aren't named, such as most elements' outer s, or in no orbital, as between the atoms. Most metals' empty p shells aren't projected on, so their neighbours' counts and shares take in part of that weight.", "The d shell of Y is wide enough to take in part of the neighbours' states, so its weight in the filled states and at the Fermi level can be too high.", "These states are calculated without spin–orbit coupling, which would split Ir 5d."], "structure": {"cell": {"a": 10.545, "b": 4.42, "c": 8.143, "beta": 108.72}, "sites": [["Y", "2a", 0, 0, 0], ["Y", "4i", 0.3204, 0, 0.3545], ["Ir", "4i", 0.4295, 0, 0.7471], ["Ge", "4i", 0.0468, 0, 0.3803], ["Ge", "4i", 0.3116, 0, 0.9726]], "relaxed_in": "r²SCAN", "starting_structure": "a calculated one from the Alexandria database"}, "values": {"filled_shells": {"Y 4d": {"electrons_per_atom": 2.1, "centre_eV": -2.85, "lower_mark_eV": -8.0, "upper_mark_eV": -0.5}, "Ir 5d": {"electrons_per_atom": 8.1, "centre_eV": -2.77, "lower_mark_eV": -4.5, "upper_mark_eV": -1.1}, "Ge 4s": {"electrons_per_atom": 1.4, "centre_eV": -9.12, "lower_mark_eV": -10.9, "upper_mark_eV": -4.0}, "Ge 4p": {"electrons_per_atom": 2.9, "centre_eV": -3.35, "lower_mark_eV": -6.5, "upper_mark_eV": -0.8}}, "states_at_the_fermi_level_per_eV_per_atom": 0.25, "mean_states_per_eV_per_atom_in_ranges_from_the_fermi_level": {"−1.5 to 0 eV": 0.57, "−0.3 to 0 eV": 0.36, "0 to 0.3 eV": 0.22, "0 to 1.5 eV": 0.37}, "shares_at_the_fermi_level_percent": {"Ge 4p": 33, "Y 4d": 31, "Ir 5d": 28, "Ge 4s": 3, "the rest": 7}, "states_at_the_fermi_level_per_eV_per_atom_of_its_element": {"Y 4d": 0.23, "Ir 5d": 0.31, "Ge 4s": 0.014, "Ge 4p": 0.18}}, "ground_state": {"method": "r²SCAN", "program": "our DFT code", "energy_above_hull_meV_per_atom": 78, "magnetic_order": "none"}, "notes_on_the_results": {"notes": ["Within 1.5 eV of the Fermi level the density of states, per eV and atom and averaged over about 0.1 eV, is highest (0.72) at −1.15 eV. Within 1.5 eV of the Fermi level it is lowest (0.21) at +0.15 eV."]}, "run_times": {"this_property": ["Our DFT code, r²SCAN single point with density of states (9 atoms, 405 k-points, 2,304-point k-mesh for the density of states): 82 s on 16 vCPUs (Intel Xeon)."]}}